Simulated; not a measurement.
{"material": "amorphous Al₀.₆Nb₀.₄O₁.₉ on GaN", "family": "amorphous insulators on GaN and silicon carbide", "design": {"channel": "GaN", "host": "Al", "guest": "Nb", "share": 0.4, "nitrogen": 0}, "what": "one periodic stack of amorphous Al₀.₆Nb₀.₄O₁.₉ and GaN(0001), with two interfaces", "formula": "Al24Ga120Nb16H18N120O85", "method": "Quenched from the melt with the learned potential PET-MAD, and partly relaxed in r²SCAN with the channel's inner planes held. The barriers use this stack's line-up, HSE06 edges for the channel, and dielectric-dependent PBE0 edges for the vibrating glass. The channel is two mirrored halves, whose backs are capped with hydrogen and face each other across a gap.", "check_against_measurements": {"summary": "Barriers for holes were compared with 18 photoemission values from three groups, mostly of simple oxides on GaN. A change of insulator within one group's values was 0.63 eV off, against 1.03 eV for predicting no change, but among the metal oxides alone it was hardly better than predicting no change. Barriers for electrons failed the same check (1.6 eV off, no better than no change), and oxynitrides, the interface's own dipole and the other properties are unchecked.", "properties": {"barrier for holes": {"bar": "missed, with an error in a change of 0.63 eV, where 0.5 was allowed and predicting no change gives 1.03", "least_change_taken_as_resolved": "0.65 eV"}}, "failed": {"barrier for electrons": "an error in a change of 1.63 eV, against a bar of 0.50 and 1.60 for predicting no change"}}, "known_limit": "Against 12 measured cases on GaN and SiC, ten of this method's conduction edges were within about 0.8 eV, as often high as low. MgO's was about 3 eV too low, and that of an oxide of Al and Ti 1.5 eV too high. So a change in the barrier for electrons between insulators was no better than predicting none.", "caveats": ["By our own rule, a cell is partly crystallised if its cations' strongest Bragg peak is over half a perfect crystal's. Glassy ones have 0.15 to 0.4 of it, and some lie between.", "The hybrid's gaps of these glasses can miss those of real films by about 2 eV either way. Silica's is 9.9 eV against a measured 8.9 (Afanas'ev and Stesmans, 2000), and MgO's barriers on GaN are 2.3 eV for holes and 0.1 for electrons, against a measured 1.2 and 2.8 (Supardan and colleagues, 2019)."], "against_photoemission": "This very pair wasn't compared. In the check's Al₂O₃ on GaN, the insulator's conduction edge over the channel's valence edge is 0.13 eV above the median of 3 series of measurements (whose values span 0.8 eV), and the barrier for holes is within 0.1 eV of the median of 2 series of measurements (whose values span 0.8 eV). In the check's Al₀.₆₄Ti₀.₃₆O₁.₆₈ on GaN, the insulator's conduction edge over the channel's valence edge is 1.55 eV above one group's measured value, and the barrier for holes is 0.66 eV above one group's measured value. This design may miss by another amount.", "quench_ps": 13.8, "partly_crystallised": false, "strongest_bragg_peak_of_the_cations": 0.233, "barriers_ev": {"electrons": 1.624, "holes": 1.508}, "r2scan_gap_at_one_k_point_ev": 2.116, "largest_force_left_ev_angstrom": 0.103, "structure_from_learned_potential": {"lattice_angstrom": [[9.567, 5.524, 0.0], [-9.567, 5.524, 0.0], [0.0, 0.0, 49.394]], "sites_fractional": [["Ga", 0.9986, 0.4968, 0.5677], ["Ga", 0.1685, 0.8407, 0.5698], ["Ga", 0.0037, 0.0043, 0.5684], ["Ga", 0.1647, 0.33, 0.5692], ["Ga", 0.334, 0.6652, 0.568], ["Ga", 0.3339, 0.1721, 0.5673], ["Ga", 0.5022, 0.5006, 0.5651], ["Ga", 0.6702, 0.8343, 0.5656], ["Ga", 0.5007, 0.0015, 0.5677], ["Ga", 0.674, 0.3466, 0.5666], ["Ga", 0.8412, 0.6652, 0.5694], ["Ga", 0.8294, 0.1627, 0.567], ["N", 0.1675, 0.6697, 0.5573], ["N", 0.3359, 0.0044, 0.5555], ["N", 0.1668, 0.1691, 0.5544], ["N", 0.3296, 0.4966, 0.555], ["N", 0.5001, 0.8335, 0.5546], ["N", 0.5018, 0.3339, 0.5537], ["N", 0.6746, 0.6686, 0.5551], ["N", 0.836, 0.001, 0.5545], ["N", 0.6663, 0.1716, 0.5557], ["N", 0.8433, 0.506, 0.5528], ["N", 0.0031, 0.8375, 0.5552], ["N", 0.9998, 0.3306, 0.5554], ["Ga", 0.1663, 0.6675, 0.5164], ["Ga", 0.3333, 0.0004, 0.5157], ["Ga", 0.1663, 0.1671, 0.5153], ["Ga", 0.3318, 0.4989, 0.5154], ["Ga", 0.4995, 0.8332, 0.5152], ["Ga", 0.5001, 0.3328, 0.5148], ["Ga", 0.6691, 0.6671, 0.5153], ["Ga", 0.8346, 0.0004, 0.5151], ["Ga", 0.6665, 0.1676, 0.5156], ["Ga", 0.8349, 0.5014, 0.5146], ["Ga", 0.0004, 0.8337, 0.516], ["Ga", 0.0005, 0.3332, 0.5156], ["N", 0.0, 0.5, 0.5025], ["N", 0.1667, 0.8333, 0.5025], ["N", 0.0, 0.0, 0.5025], ["N", 0.1667, 0.3333, 0.5025], ["N", 0.3333, 0.6667, 0.5025], ["N", 0.3333, 0.1667, 0.5025], ["N", 0.5, 0.5, 0.5025], ["N", 0.6667, 0.8333, 0.5025], ["N", 0.5, 0.0, 0.5025], ["N", 0.6667, 0.3333, 0.5025], ["N", 0.8333, 0.6667, 0.5025], ["N", 0.8333, 0.1667, 0.5025], ["Ga", 0.0, 0.5, 0.4629], ["Ga", 0.1667, 0.8333, 0.4629], ["Ga", 0.0, 0.0, 0.4629], ["Ga", 0.1667, 0.3333, 0.4629], ["Ga", 0.3333, 0.6667, 0.4629], ["Ga", 0.3333, 0.1667, 0.4629], ["Ga", 0.5, 0.5, 0.4629], ["Ga", 0.6667, 0.8333, 0.4629], ["Ga", 0.5, 0.0, 0.4629], ["Ga", 0.6667, 0.3333, 0.4629], ["Ga", 0.8333, 0.6667, 0.4629], ["Ga", 0.8333, 0.1667, 0.4629], ["N", 0.1667, 0.6667, 0.4499], ["N", 0.3333, 1.0, 0.4499], ["N", 0.1667, 0.1667, 0.4499], ["N", 0.3333, 0.5, 0.4499], ["N", 0.5, 0.8333, 0.4499], ["N", 0.5, 0.3333, 0.4499], ["N", 0.6667, 0.6667, 0.4499], ["N", 0.8333, 1.0, 0.4499], ["N", 0.6667, 0.1667, 0.4499], ["N", 0.8333, 0.5, 0.4499], ["N", 0.0, 0.8333, 0.4499], ["N", 1.0, 0.3333, 0.4499], ["Ga", 0.1667, 0.6667, 0.4103], ["Ga", 0.3333, 1.0, 0.4103], ["Ga", 0.1667, 0.1667, 0.4103], ["Ga", 0.3333, 0.5, 0.4103], ["Ga", 0.5, 0.8333, 0.4103], ["Ga", 0.5, 0.3333, 0.4103], ["Ga", 0.6667, 0.6667, 0.4103], ["Ga", 0.8333, 1.0, 0.4103], ["Ga", 0.6667, 0.1667, 0.4103], ["Ga", 0.8333, 0.5, 0.4103], ["Ga", 0.0, 0.8333, 0.4103], ["Ga", 1.0, 0.3333, 0.4103], ["N", 0.0, 0.5, 0.3973], ["N", 0.1667, 0.8333, 0.3973], ["N", 0.0, 0.0, 0.3973], ["N", 0.1667, 0.3333, 0.3973], ["N", 0.3333, 0.6667, 0.3973], ["N", 0.3333, 0.1667, 0.3973], ["N", 0.5, 0.5, 0.3973], ["N", 0.6667, 0.8333, 0.3973], ["N", 0.5, 0.0, 0.3973], ["N", 0.6667, 0.3333, 0.3973], ["N", 0.8333, 0.6667, 0.3973], ["N", 0.8333, 0.1667, 0.3973], ["Ga", 0.0, 0.5, 0.3577], ["Ga", 0.1667, 0.8333, 0.3577], ["Ga", 0.0, 0.0, 0.3577], ["Ga", 0.1667, 0.3333, 0.3577], ["Ga", 0.3333, 0.6667, 0.3577], ["Ga", 0.3333, 0.1667, 0.3577], ["Ga", 0.5, 0.5, 0.3577], ["Ga", 0.6667, 0.8333, 0.3577], ["Ga", 0.5, 0.0, 0.3577], ["Ga", 0.6667, 0.3333, 0.3577], ["Ga", 0.8333, 0.6667, 0.3577], ["Ga", 0.8333, 0.1667, 0.3577], ["N", 0.1667, 0.6667, 0.3448], ["N", 0.3333, 1.0, 0.3448], ["N", 0.1667, 0.1667, 0.3448], ["N", 0.3333, 0.5, 0.3448], ["N", 0.5, 0.8333, 0.3448], ["N", 0.5, 0.3333, 0.3448], ["N", 0.6667, 0.6667, 0.3448], ["N", 0.8333, 1.0, 0.3448], ["N", 0.6667, 0.1667, 0.3448], ["N", 0.8333, 0.5, 0.3448], ["N", 0.0, 0.8333, 0.3448], ["N", 1.0, 0.3333, 0.3448], ["H", 0.3333, 1.0, 0.3241], ["H", 0.1667, 0.1667, 0.3241], ["H", 0.3333, 0.5, 0.3241], ["H", 0.5, 0.8333, 0.3241], ["H", 0.6667, 0.6667, 0.3241], ["H", 0.6667, 0.1667, 0.3241], ["H", 0.8333, 0.5, 0.3241], ["H", 0.0, 0.8333, 0.3241], ["H", 1.0, 0.3333, 0.3241], ["Ga", 0.0026, 0.5025, 1.0], ["Ga", 0.1664, 0.8345, 0.0018], ["Ga", 0.001, 0.002, 0.9996], ["Ga", 0.1705, 0.3343, 0.9998], ["Ga", 0.3357, 0.6713, 0.0013], ["Ga", 0.3367, 0.1688, 0.0013], ["Ga", 0.5012, 0.5022, 0.9991], ["Ga", 0.67, 0.8338, 0.9988], ["Ga", 0.5034, 0.0045, 0.0021], ["Ga", 0.6717, 0.3375, 0.0011], ["Ga", 0.8357, 0.6696, 0.9998], ["Ga", 0.8413, 0.1733, 0.998], ["N", 0.1682, 0.6682, 0.0136], ["N", 0.3341, 0.0014, 0.0139], ["N", 0.1686, 0.1663, 0.0133], ["N", 0.3354, 0.5037, 0.0126], ["N", 0.5053, 0.8372, 0.013], ["N", 0.5038, 0.3378, 0.0132], ["N", 0.6674, 0.6664, 0.0127], ["N", 0.8332, 0.0031, 0.0122], ["N", 0.673, 0.1696, 0.0128], ["N", 0.8363, 0.5041, 0.0133], ["N", 0.0014, 0.8366, 0.0133], ["N", 0.0055, 0.3371, 0.0129], ["Ga", 0.1665, 0.6663, 0.0529], ["Ga", 0.3331, 0.0003, 0.0531], ["Ga", 0.1664, 0.1662, 0.0525], ["Ga", 0.3336, 0.5, 0.0523], ["Ga", 0.5015, 0.8338, 0.0526], ["Ga", 0.5008, 0.3346, 0.0526], ["Ga", 0.6667, 0.6664, 0.0521], ["Ga", 0.833, 0.0006, 0.0518], ["Ga", 0.6686, 0.1673, 0.0525], ["Ga", 0.834, 0.5011, 0.0526], ["Ga", 0.9998, 0.834, 0.0526], ["Ga", 0.0007, 0.3336, 0.0522], ["N", 0.0, 0.5, 0.0655], ["N", 0.1667, 0.8333, 0.0655], ["N", 0.0, 0.0, 0.0655], ["N", 0.1667, 0.3333, 0.0655], ["N", 0.3333, 0.6667, 0.0655], ["N", 0.3333, 0.1667, 0.0655], ["N", 0.5, 0.5, 0.0655], ["N", 0.6667, 0.8333, 0.0655], ["N", 0.5, 0.0, 0.0655], ["N", 0.6667, 0.3333, 0.0655], ["N", 0.8333, 0.6667, 0.0655], ["N", 0.8333, 0.1667, 0.0655], ["Ga", 0.0, 0.5, 0.1052], ["Ga", 0.1667, 0.8333, 0.1052], ["Ga", 0.0, 0.0, 0.1052], ["Ga", 0.1667, 0.3333, 0.1052], ["Ga", 0.3333, 0.6667, 0.1052], ["Ga", 0.3333, 0.1667, 0.1052], ["Ga", 0.5, 0.5, 0.1052], ["Ga", 0.6667, 0.8333, 0.1052], ["Ga", 0.5, 0.0, 0.1052], ["Ga", 0.6667, 0.3333, 0.1052], ["Ga", 0.8333, 0.6667, 0.1052], ["Ga", 0.8333, 0.1667, 0.1052], ["N", 0.1667, 0.6667, 0.1181], ["N", 0.3333, 1.0, 0.1181], ["N", 0.1667, 0.1667, 0.1181], ["N", 0.3333, 0.5, 0.1181], ["N", 0.5, 0.8333, 0.1181], ["N", 0.5, 0.3333, 0.1181], ["N", 0.6667, 0.6667, 0.1181], ["N", 0.8333, 1.0, 0.1181], ["N", 0.6667, 0.1667, 0.1181], ["N", 0.8333, 0.5, 0.1181], ["N", 0.0, 0.8333, 0.1181], ["N", 1.0, 0.3333, 0.1181], ["Ga", 0.1667, 0.6667, 0.1577], ["Ga", 0.3333, 1.0, 0.1577], ["Ga", 0.1667, 0.1667, 0.1577], ["Ga", 0.3333, 0.5, 0.1577], ["Ga", 0.5, 0.8333, 0.1577], ["Ga", 0.5, 0.3333, 0.1577], ["Ga", 0.6667, 0.6667, 0.1577], ["Ga", 0.8333, 1.0, 0.1577], ["Ga", 0.6667, 0.1667, 0.1577], ["Ga", 0.8333, 0.5, 0.1577], ["Ga", 0.0, 0.8333, 0.1577], ["Ga", 1.0, 0.3333, 0.1577], ["N", 0.0, 0.5, 0.1707], ["N", 0.1667, 0.8333, 0.1707], ["N", 0.0, 0.0, 0.1707], ["N", 0.1667, 0.3333, 0.1707], ["N", 0.3333, 0.6667, 0.1707], ["N", 0.3333, 0.1667, 0.1707], ["N", 0.5, 0.5, 0.1707], ["N", 0.6667, 0.8333, 0.1707], ["N", 0.5, 0.0, 0.1707], ["N", 0.6667, 0.3333, 0.1707], ["N", 0.8333, 0.6667, 0.1707], ["N", 0.8333, 0.1667, 0.1707], ["Ga", 0.0, 0.5, 0.2103], ["Ga", 0.1667, 0.8333, 0.2103], ["Ga", 0.0, 0.0, 0.2103], ["Ga", 0.1667, 0.3333, 0.2103], ["Ga", 0.3333, 0.6667, 0.2103], ["Ga", 0.3333, 0.1667, 0.2103], ["Ga", 0.5, 0.5, 0.2103], ["Ga", 0.6667, 0.8333, 0.2103], ["Ga", 0.5, 0.0, 0.2103], ["Ga", 0.6667, 0.3333, 0.2103], ["Ga", 0.8333, 0.6667, 0.2103], ["Ga", 0.8333, 0.1667, 0.2103], ["N", 0.1667, 0.6667, 0.2233], ["N", 0.3333, 1.0, 0.2233], ["N", 0.1667, 0.1667, 0.2233], ["N", 0.3333, 0.5, 0.2233], ["N", 0.5, 0.8333, 0.2233], ["N", 0.5, 0.3333, 0.2233], ["N", 0.6667, 0.6667, 0.2233], ["N", 0.8333, 1.0, 0.2233], ["N", 0.6667, 0.1667, 0.2233], ["N", 0.8333, 0.5, 0.2233], ["N", 0.0, 0.8333, 0.2233], ["N", 1.0, 0.3333, 0.2233], ["H", 0.3333, 1.0, 0.2439], ["H", 0.1667, 0.1667, 0.2439], ["H", 0.3333, 0.5, 0.2439], ["H", 0.5, 0.8333, 0.2439], ["H", 0.6667, 0.6667, 0.2439], ["H", 0.6667, 0.1667, 0.2439], ["H", 0.8333, 0.5, 0.2439], ["H", 0.0, 0.8333, 0.2439], ["H", 1.0, 0.3333, 0.2439], ["O", 0.5141, 0.7166, 0.7347], ["Nb", 0.5077, 0.6906, 0.6243], ["O", 0.4574, 0.8293, 0.917], ["O", 0.5789, 0.5268, 0.877], ["O", 0.8839, 0.2156, 0.961], ["O", 0.6755, 0.4774, 0.7763], ["Al", 0.1298, 0.6461, 0.6639], ["O", 0.6693, 0.8039, 0.9619], ["O", 0.909, 0.0469, 0.6745], ["O", 0.9973, 0.3211, 0.9173], ["Al", 0.3391, 0.3266, 0.945], ["Al", 0.5919, 0.1742, 0.6598], ["O", 0.9562, 0.8034, 0.9193], ["O", 0.1334, 0.7705, 0.6872], ["O", 0.965, 0.5364, 0.7105], ["Al", 0.9592, 0.2992, 0.619], ["Al", 0.8389, 0.4757, 0.6828], ["O", 0.5002, 0.9838, 0.6056], ["Al", 0.8384, 0.8473, 0.9398], ["O", 0.8854, 0.0131, 0.9197], ["Nb", 0.9903, 0.68, 0.9372], ["O", 0.3342, 0.222, 0.6031], ["O", 0.8995, 0.8103, 0.6514], ["O", 0.6886, 0.7769, 0.6866], ["O", 0.3433, 0.4326, 0.7093], ["O", 0.8121, 0.1429, 0.6049], ["O", 0.6892, 0.0906, 0.6531], ["O", 0.5565, 0.5914, 0.6498], ["O", 0.3543, 0.2666, 0.8677], ["O", 0.944, 0.2948, 0.6535], ["Al", 0.8841, 0.3645, 0.9403], ["O", 0.0423, 0.7118, 0.8627], ["O", 0.7043, 0.4503, 0.5979], ["O", 0.9714, 0.5223, 0.7673], ["O", 0.3822, 0.3124, 0.6484], ["O", 0.9253, 0.7239, 0.8049], ["O", 0.4762, 0.4989, 0.9613], ["Nb", 0.1985, 0.9534, 0.7312], ["O", 0.4857, 0.4085, 0.819], ["Al", 0.5445, 0.6575, 0.941], ["Al", 0.4804, 0.9562, 0.8919], ["O", 0.4232, 0.8216, 0.6928], ["O", 0.031, 0.9103, 0.7074], ["O", 0.9946, 0.2829, 0.7069], ["Al", 0.057, 0.3416, 0.8819], ["O", 0.1995, 0.2113, 0.9207], ["Nb", 0.5261, 0.3813, 0.8544], ["O", 0.3487, 0.0149, 0.7085], ["O", 0.8834, 0.7046, 0.7434], ["O", 0.9047, 0.325, 0.866], ["Al", 0.8604, 0.5298, 0.6217], ["Al", 0.3721, 0.5431, 0.7385], ["O", 0.9565, 0.547, 0.6531], ["Al", 0.3214, 0.8936, 0.681], ["Nb", 0.0141, 0.169, 0.9367], ["Nb", 0.889, 0.6867, 0.8432], ["O", 0.5192, 0.725, 0.8702], ["O", 0.9881, 0.5111, 0.9633], ["Al", 0.6634, 0.7076, 0.8821], ["O", 0.4339, 0.0455, 0.9158], ["Al", 0.7362, 0.6718, 0.6664], ["O", 0.7062, 0.0332, 0.7091], ["O", 0.8973, 0.5147, 0.9187], ["Al", 0.3473, 0.929, 0.6266], ["Nb", 0.2005, 0.1974, 0.6317], ["O", 0.2381, 0.066, 0.7581], ["Al", 0.1952, 0.153, 0.885], ["Nb", 0.8661, 0.6066, 0.7736], ["Nb", 0.8447, 0.1667, 0.6823], ["Nb", 0.3407, 0.8534, 0.9447], ["Al", 0.0823, 0.5754, 0.7382], ["O", 0.1987, 0.5111, 0.8758], ["O", 0.2045, 0.5443, 0.6727], ["O", 0.3454, 0.647, 0.6052], ["O", 0.4833, 0.3274, 0.9232], ["O", 0.3708, 0.1984, 0.9642], ["O", 0.1852, 0.3093, 0.9634], ["O", 0.1959, 0.8947, 0.6068], ["O", 0.1387, 0.7618, 0.7401], ["O", 0.3349, 0.8324, 0.8736], ["O", 0.8055, 0.7769, 0.8598], ["Al", 0.1779, 0.8377, 0.8829], ["O", 0.0309, 0.0153, 0.6054], ["O", 0.952, 0.4458, 0.6044], ["O", 0.266, 0.7826, 0.6468], ["O", 0.169, 0.8214, 0.9639], ["O", 0.6638, 0.8457, 0.6033], ["O", 0.2064, 0.5282, 0.7325], ["O", 0.1363, 0.0204, 0.65], ["O", 0.7562, 0.5071, 0.8427], ["O", 0.9245, 0.6985, 0.6049], ["O", 0.5437, 0.8389, 0.6447], ["O", 0.3951, 0.5758, 0.9183], ["Nb", 0.1796, 0.395, 0.6925], ["O", 0.1594, 0.2691, 0.6636], ["Al", 0.513, 0.4494, 0.7855], ["O", 0.6004, 0.2586, 0.8636], ["Nb", 0.5481, 0.4096, 0.6283], ["O", 0.4053, 0.4769, 0.7668], ["O", 0.9744, 0.0014, 0.9628], ["O", 0.3541, 0.7179, 0.9642], ["O", 0.8572, 0.6995, 0.9629], ["O", 0.1829, 0.9928, 0.8822], ["Al", 0.9729, 0.712, 0.7105], ["Al", 0.9937, 0.9499, 0.6747], ["Al", 0.0258, 0.8698, 0.6227], ["O", 0.508, 0.5215, 0.6019], ["O", 0.1818, 0.761, 0.9165], ["O", 0.812, 0.6177, 0.6919], ["O", 0.716, 0.2503, 0.9193], ["O", 0.7277, 0.5224, 0.6461], ["O", 0.4755, 0.0171, 0.9647], ["O", 0.6462, 0.0443, 0.8777], ["Al", 0.657, 0.9956, 0.6225], ["O", 0.5832, 0.2622, 0.6315], ["O", 0.6866, 0.7275, 0.9172], ["Nb", 0.5854, 0.8376, 0.7057], ["O", 0.0782, 0.204, 0.8747], ["Nb", 0.3578, 0.6608, 0.8894], ["Nb", 0.5265, 0.2104, 0.9402], ["Nb", 0.7326, 0.2355, 0.8813], ["O", 0.4158, 0.0342, 0.6569], ["O", 0.6813, 0.3231, 0.9638], ["O", 0.7218, 0.2944, 0.6828], ["O", 0.1182, 0.2979, 0.6078]]}, "structure_after_r2scan": {"lattice_angstrom": [[9.567, 5.524, 0.0], [-9.567, 5.524, 0.0], [0.0, 0.0, 49.394]], "sites_fractional": [["Ga", 0.9966, 0.494, 0.5681], ["Ga", 0.1672, 0.8387, 0.57], ["Ga", 0.0022, 0.0021, 0.5687], ["Ga", 0.1628, 0.3276, 0.5695], ["Ga", 0.3326, 0.6629, 0.568], ["Ga", 0.3325, 0.1704, 0.5675], ["Ga", 0.5006, 0.4983, 0.5654], ["Ga", 0.6684, 0.8318, 0.5659], ["Ga", 0.4987, 0.9991, 0.568], ["Ga", 0.6719, 0.344, 0.5669], ["Ga", 0.8402, 0.6639, 0.5693], ["Ga", 0.8277, 0.1605, 0.5675], ["N", 0.1657, 0.6674, 0.5574], ["N", 0.3344, 0.0026, 0.5557], ["N", 0.1652, 0.167, 0.5546], ["N", 0.3283, 0.4945, 0.5551], ["N", 0.4989, 0.8318, 0.5547], ["N", 0.5003, 0.3322, 0.5538], ["N", 0.6729, 0.6665, 0.5552], ["N", 0.8346, 0.9989, 0.5548], ["N", 0.6647, 0.1693, 0.5559], ["N", 0.8415, 0.504, 0.5531], ["N", 0.0022, 0.8359, 0.5554], ["N", 0.9981, 0.3284, 0.5555], ["Ga", 0.166, 0.6671, 0.5165], ["Ga", 0.3332, 0.0003, 0.5159], ["Ga", 0.1662, 0.167, 0.5155], ["Ga", 0.3316, 0.4985, 0.5155], ["Ga", 0.4995, 0.8331, 0.5153], ["Ga", 0.4999, 0.3326, 0.5149], ["Ga", 0.6689, 0.6669, 0.5155], ["Ga", 0.8345, 0.0002, 0.5153], ["Ga", 0.6662, 0.1673, 0.5158], ["Ga", 0.8348, 0.5013, 0.5148], ["Ga", 0.0003, 0.8337, 0.516], ["Ga", 0.0003, 0.3329, 0.5158], ["N", 0.0, 0.5, 0.5025], ["N", 0.1667, 0.8333, 0.5025], ["N", 0.0, 0.0, 0.5025], ["N", 0.1667, 0.3333, 0.5025], ["N", 0.3333, 0.6667, 0.5025], ["N", 0.3333, 0.1667, 0.5025], ["N", 0.5, 0.5, 0.5025], ["N", 0.6667, 0.8333, 0.5025], ["N", 0.5, 0.0, 0.5025], ["N", 0.6667, 0.3333, 0.5025], ["N", 0.8333, 0.6667, 0.5025], ["N", 0.8333, 0.1667, 0.5025], ["Ga", 0.0, 0.5, 0.4629], ["Ga", 0.1667, 0.8333, 0.4629], ["Ga", 0.0, 0.0, 0.4629], ["Ga", 0.1667, 0.3333, 0.4629], ["Ga", 0.3333, 0.6667, 0.4629], ["Ga", 0.3333, 0.1667, 0.4629], ["Ga", 0.5, 0.5, 0.4629], ["Ga", 0.6667, 0.8333, 0.4629], ["Ga", 0.5, 0.0, 0.4629], ["Ga", 0.6667, 0.3333, 0.4629], ["Ga", 0.8333, 0.6667, 0.4629], ["Ga", 0.8333, 0.1667, 0.4629], ["N", 0.1667, 0.6667, 0.4499], ["N", 0.3333, 1.0, 0.4499], ["N", 0.1667, 0.1667, 0.4499], ["N", 0.3333, 0.5, 0.4499], ["N", 0.5, 0.8333, 0.4499], ["N", 0.5, 0.3333, 0.4499], ["N", 0.6667, 0.6667, 0.4499], ["N", 0.8333, 1.0, 0.4499], ["N", 0.6667, 0.1667, 0.4499], ["N", 0.8333, 0.5, 0.4499], ["N", 0.0, 0.8333, 0.4499], ["N", 1.0, 0.3333, 0.4499], ["Ga", 0.1667, 0.6667, 0.4103], ["Ga", 0.3333, 1.0, 0.4103], ["Ga", 0.1667, 0.1667, 0.4103], ["Ga", 0.3333, 0.5, 0.4103], ["Ga", 0.5, 0.8333, 0.4103], ["Ga", 0.5, 0.3333, 0.4103], ["Ga", 0.6667, 0.6667, 0.4103], ["Ga", 0.8333, 1.0, 0.4103], ["Ga", 0.6667, 0.1667, 0.4103], ["Ga", 0.8333, 0.5, 0.4103], ["Ga", 0.0, 0.8333, 0.4103], ["Ga", 1.0, 0.3333, 0.4103], ["N", 0.0, 0.5, 0.3973], ["N", 0.1667, 0.8333, 0.3973], ["N", 0.0, 0.0, 0.3973], ["N", 0.1667, 0.3333, 0.3973], ["N", 0.3333, 0.6667, 0.3973], ["N", 0.3333, 0.1667, 0.3973], ["N", 0.5, 0.5, 0.3973], ["N", 0.6667, 0.8333, 0.3973], ["N", 0.5, 0.0, 0.3973], ["N", 0.6667, 0.3333, 0.3973], ["N", 0.8333, 0.6667, 0.3973], ["N", 0.8333, 0.1667, 0.3973], ["Ga", 0.0, 0.5, 0.3577], ["Ga", 0.1667, 0.8333, 0.3577], ["Ga", 0.0, 0.0, 0.3577], ["Ga", 0.1667, 0.3333, 0.3577], ["Ga", 0.3333, 0.6667, 0.3577], ["Ga", 0.3333, 0.1667, 0.3577], ["Ga", 0.5, 0.5, 0.3577], ["Ga", 0.6667, 0.8333, 0.3577], ["Ga", 0.5, 0.0, 0.3577], ["Ga", 0.6667, 0.3333, 0.3577], ["Ga", 0.8333, 0.6667, 0.3577], ["Ga", 0.8333, 0.1667, 0.3577], ["N", 0.1667, 0.6667, 0.3448], ["N", 0.3333, 1.0, 0.3448], ["N", 0.1667, 0.1667, 0.3448], ["N", 0.3333, 0.5, 0.3448], ["N", 0.5, 0.8333, 0.3448], ["N", 0.5, 0.3333, 0.3448], ["N", 0.6667, 0.6667, 0.3448], ["N", 0.8333, 1.0, 0.3448], ["N", 0.6667, 0.1667, 0.3448], ["N", 0.8333, 0.5, 0.3448], ["N", 0.0, 0.8333, 0.3448], ["N", 1.0, 0.3333, 0.3448], ["H", 0.3333, 1.0, 0.3241], ["H", 0.1667, 0.1667, 0.3241], ["H", 0.3333, 0.5, 0.3241], ["H", 0.5, 0.8333, 0.3241], ["H", 0.6667, 0.6667, 0.3241], ["H", 0.6667, 0.1667, 0.3241], ["H", 0.8333, 0.5, 0.3241], ["H", 0.0, 0.8333, 0.3241], ["H", 1.0, 0.3333, 0.3241], ["Ga", 0.9986, 0.5, 1.0], ["Ga", 0.1636, 0.8322, 0.0015], ["Ga", 0.9977, 0.9998, 0.9987], ["Ga", 0.1647, 0.3311, 0.999], ["Ga", 0.3326, 0.6688, 0.0012], ["Ga", 0.3337, 0.1655, 0.0021], ["Ga", 0.4966, 0.498, 0.9994], ["Ga", 0.6658, 0.83, 0.9988], ["Ga", 0.5001, 0.0021, 0.0018], ["Ga", 0.6694, 0.3346, 0.0001], ["Ga", 0.832, 0.667, 0.0002], ["Ga", 0.8361, 0.1686, 0.9977], ["N", 0.1652, 0.6659, 0.0134], ["N", 0.3314, 0.9981, 0.014], ["N", 0.1654, 0.1644, 0.013], ["N", 0.3309, 0.5004, 0.0125], ["N", 0.502, 0.8351, 0.0129], ["N", 0.5025, 0.3351, 0.0131], ["N", 0.6634, 0.6631, 0.0129], ["N", 0.8297, 0.9997, 0.0121], ["N", 0.6691, 0.1673, 0.0126], ["N", 0.8322, 0.5009, 0.0133], ["N", 0.999, 0.8349, 0.0132], ["N", 0.0008, 0.3341, 0.0126], ["Ga", 0.1661, 0.6661, 0.0527], ["Ga", 0.3328, 0.9997, 0.0532], ["Ga", 0.1656, 0.166, 0.0523], ["Ga", 0.3327, 0.4995, 0.0522], ["Ga", 0.5012, 0.8337, 0.0525], ["Ga", 0.5012, 0.3345, 0.0525], ["Ga", 0.6662, 0.6661, 0.0522], ["Ga", 0.8326, 0.0003, 0.0517], ["Ga", 0.6681, 0.1672, 0.0523], ["Ga", 0.8331, 0.5004, 0.0525], ["Ga", 0.9997, 0.8341, 0.0525], ["Ga", 0.0002, 0.3332, 0.052], ["N", 0.0, 0.5, 0.0655], ["N", 0.1667, 0.8333, 0.0655], ["N", 0.0, 0.0, 0.0655], ["N", 0.1667, 0.3333, 0.0655], ["N", 0.3333, 0.6667, 0.0655], ["N", 0.3333, 0.1667, 0.0655], ["N", 0.5, 0.5, 0.0655], ["N", 0.6667, 0.8333, 0.0655], ["N", 0.5, 0.0, 0.0655], ["N", 0.6667, 0.3333, 0.0655], ["N", 0.8333, 0.6667, 0.0655], ["N", 0.8333, 0.1667, 0.0655], ["Ga", 0.0, 0.5, 0.1052], ["Ga", 0.1667, 0.8333, 0.1052], ["Ga", 0.0, 0.0, 0.1052], ["Ga", 0.1667, 0.3333, 0.1052], ["Ga", 0.3333, 0.6667, 0.1052], ["Ga", 0.3333, 0.1667, 0.1052], ["Ga", 0.5, 0.5, 0.1052], ["Ga", 0.6667, 0.8333, 0.1052], ["Ga", 0.5, 0.0, 0.1052], ["Ga", 0.6667, 0.3333, 0.1052], ["Ga", 0.8333, 0.6667, 0.1052], ["Ga", 0.8333, 0.1667, 0.1052], ["N", 0.1667, 0.6667, 0.1181], ["N", 0.3333, 1.0, 0.1181], ["N", 0.1667, 0.1667, 0.1181], ["N", 0.3333, 0.5, 0.1181], ["N", 0.5, 0.8333, 0.1181], ["N", 0.5, 0.3333, 0.1181], ["N", 0.6667, 0.6667, 0.1181], ["N", 0.8333, 1.0, 0.1181], ["N", 0.6667, 0.1667, 0.1181], ["N", 0.8333, 0.5, 0.1181], ["N", 0.0, 0.8333, 0.1181], ["N", 1.0, 0.3333, 0.1181], ["Ga", 0.1667, 0.6667, 0.1577], ["Ga", 0.3333, 1.0, 0.1577], ["Ga", 0.1667, 0.1667, 0.1577], ["Ga", 0.3333, 0.5, 0.1577], ["Ga", 0.5, 0.8333, 0.1577], ["Ga", 0.5, 0.3333, 0.1577], ["Ga", 0.6667, 0.6667, 0.1577], ["Ga", 0.8333, 1.0, 0.1577], ["Ga", 0.6667, 0.1667, 0.1577], ["Ga", 0.8333, 0.5, 0.1577], ["Ga", 0.0, 0.8333, 0.1577], ["Ga", 1.0, 0.3333, 0.1577], ["N", 0.0, 0.5, 0.1707], ["N", 0.1667, 0.8333, 0.1707], ["N", 0.0, 0.0, 0.1707], ["N", 0.1667, 0.3333, 0.1707], ["N", 0.3333, 0.6667, 0.1707], ["N", 0.3333, 0.1667, 0.1707], ["N", 0.5, 0.5, 0.1707], ["N", 0.6667, 0.8333, 0.1707], ["N", 0.5, 0.0, 0.1707], ["N", 0.6667, 0.3333, 0.1707], ["N", 0.8333, 0.6667, 0.1707], ["N", 0.8333, 0.1667, 0.1707], ["Ga", 0.0, 0.5, 0.2103], ["Ga", 0.1667, 0.8333, 0.2103], ["Ga", 0.0, 0.0, 0.2103], ["Ga", 0.1667, 0.3333, 0.2103], ["Ga", 0.3333, 0.6667, 0.2103], ["Ga", 0.3333, 0.1667, 0.2103], ["Ga", 0.5, 0.5, 0.2103], ["Ga", 0.6667, 0.8333, 0.2103], ["Ga", 0.5, 0.0, 0.2103], ["Ga", 0.6667, 0.3333, 0.2103], ["Ga", 0.8333, 0.6667, 0.2103], ["Ga", 0.8333, 0.1667, 0.2103], ["N", 0.1667, 0.6667, 0.2233], ["N", 0.3333, 1.0, 0.2233], ["N", 0.1667, 0.1667, 0.2233], ["N", 0.3333, 0.5, 0.2233], ["N", 0.5, 0.8333, 0.2233], ["N", 0.5, 0.3333, 0.2233], ["N", 0.6667, 0.6667, 0.2233], ["N", 0.8333, 1.0, 0.2233], ["N", 0.6667, 0.1667, 0.2233], ["N", 0.8333, 0.5, 0.2233], ["N", 0.0, 0.8333, 0.2233], ["N", 1.0, 0.3333, 0.2233], ["H", 0.3333, 1.0, 0.2439], ["H", 0.1667, 0.1667, 0.2439], ["H", 0.3333, 0.5, 0.2439], ["H", 0.5, 0.8333, 0.2439], ["H", 0.6667, 0.6667, 0.2439], ["H", 0.6667, 0.1667, 0.2439], ["H", 0.8333, 0.5, 0.2439], ["H", 0.0, 0.8333, 0.2439], ["H", 1.0, 0.3333, 0.2439], ["O", 0.5024, 0.7056, 0.7355], ["Nb", 0.5011, 0.6816, 0.6245], ["O", 0.449, 0.8281, 0.915], ["O", 0.542, 0.4826, 0.8771], ["O", 0.8649, 0.2037, 0.9608], ["O", 0.642, 0.4252, 0.7734], ["Al", 0.1211, 0.6397, 0.6648], ["O", 0.6557, 0.7891, 0.9622], ["O", 0.9051, 0.0379, 0.6755], ["O", 0.9785, 0.3224, 0.9199], ["Al", 0.3208, 0.3067, 0.9463], ["Al", 0.5874, 0.1654, 0.6599], ["O", 0.9464, 0.7975, 0.9201], ["O", 0.1258, 0.7636, 0.6883], ["O", 0.9555, 0.5234, 0.7095], ["Al", 0.9549, 0.2934, 0.6196], ["Al", 0.8284, 0.4668, 0.6819], ["O", 0.495, 0.9769, 0.6059], ["Al", 0.8236, 0.8334, 0.9408], ["O", 0.8484, 0.992, 0.9221], ["Nb", 0.9811, 0.6732, 0.9376], ["O", 0.3308, 0.2178, 0.6034], ["O", 0.8905, 0.8, 0.6518], ["O", 0.6772, 0.7654, 0.6871], ["O", 0.3372, 0.4267, 0.7087], ["O", 0.808, 0.1368, 0.6052], ["O", 0.6842, 0.0807, 0.6534], ["O", 0.5509, 0.5819, 0.65], ["O", 0.2818, 0.245, 0.8654], ["O", 0.9391, 0.2865, 0.6541], ["Al", 0.861, 0.3564, 0.9416], ["O", 0.0305, 0.6861, 0.8633], ["O", 0.6986, 0.4436, 0.5985], ["O", 0.9478, 0.4849, 0.7655], ["O", 0.3774, 0.2993, 0.6491], ["O", 0.873, 0.6375, 0.8088], ["O", 0.4618, 0.4842, 0.9618], ["Nb", 0.1881, 0.9365, 0.7317], ["O", 0.4705, 0.3731, 0.8184], ["Al", 0.531, 0.6415, 0.9418], ["Al", 0.4691, 0.9575, 0.8899], ["O", 0.4168, 0.8142, 0.693], ["O", 0.0161, 0.8942, 0.709], ["O", 0.9882, 0.2743, 0.7073], ["Al", 0.0323, 0.333, 0.8856], ["O", 0.1859, 0.177, 0.9241], ["Nb", 0.4628, 0.3301, 0.8555], ["O", 0.3395, 0.004, 0.7092], ["O", 0.8618, 0.6728, 0.7456], ["O", 0.8882, 0.3058, 0.866], ["Al", 0.8537, 0.523, 0.6219], ["Al", 0.3625, 0.5303, 0.7389], ["O", 0.9503, 0.5406, 0.6531], ["Al", 0.3138, 0.8857, 0.6813], ["Nb", 0.9923, 0.1553, 0.9341], ["Nb", 0.8597, 0.6185, 0.8476], ["O", 0.5039, 0.6981, 0.8704], ["O", 0.9766, 0.5076, 0.9635], ["Al", 0.6344, 0.6622, 0.8835], ["O", 0.4179, 0.0367, 0.9158], ["Al", 0.7271, 0.6615, 0.667], ["O", 0.6998, 0.0226, 0.7094], ["O", 0.8814, 0.51, 0.919], ["Al", 0.3421, 0.9212, 0.6271], ["Nb", 0.1933, 0.1874, 0.632], ["O", 0.2291, 0.0501, 0.7585], ["Al", 0.1616, 0.1237, 0.889], ["Nb", 0.8326, 0.5556, 0.7733], ["Nb", 0.8386, 0.1563, 0.6829], ["Nb", 0.3352, 0.847, 0.9441], ["Al", 0.0672, 0.5558, 0.7377], ["O", 0.1829, 0.494, 0.8778], ["O", 0.1969, 0.5381, 0.6732], ["O", 0.3407, 0.6427, 0.6051], ["O", 0.4652, 0.3148, 0.9232], ["O", 0.3669, 0.1905, 0.9652], ["O", 0.1694, 0.3013, 0.9626], ["O", 0.1916, 0.8893, 0.6071], ["O", 0.1191, 0.7412, 0.7406], ["O", 0.3239, 0.8237, 0.8726], ["O", 0.7787, 0.7142, 0.8616], ["Al", 0.165, 0.8213, 0.8828], ["O", 0.0264, 0.009, 0.606], ["O", 0.9463, 0.4392, 0.6047], ["O", 0.2566, 0.7757, 0.6474], ["O", 0.1663, 0.8179, 0.9636], ["O", 0.6583, 0.8382, 0.6036], ["O", 0.1962, 0.5142, 0.7323], ["O", 0.1281, 0.0094, 0.6509], ["O", 0.7436, 0.4329, 0.8557], ["O", 0.9183, 0.6929, 0.6053], ["O", 0.5357, 0.8299, 0.6446], ["O", 0.3825, 0.5732, 0.9192], ["Nb", 0.1722, 0.3884, 0.6926], ["O", 0.1555, 0.2634, 0.6629], ["Al", 0.4854, 0.4068, 0.7846], ["O", 0.5198, 0.2007, 0.8644], ["Nb", 0.5403, 0.3992, 0.6288], ["O", 0.3899, 0.4548, 0.7666], ["O", 0.9645, 0.9926, 0.9623], ["O", 0.3507, 0.7142, 0.9639], ["O", 0.8478, 0.6921, 0.9634], ["O", 0.1615, 0.9725, 0.8819], ["Al", 0.9595, 0.6967, 0.7125], ["Al", 0.985, 0.9364, 0.6757], ["Al", 0.0202, 0.8627, 0.6234], ["O", 0.5028, 0.515, 0.6022], ["O", 0.1715, 0.7481, 0.9161], ["O", 0.8024, 0.6077, 0.6927], ["O", 0.6952, 0.2511, 0.9157], ["O", 0.7201, 0.5091, 0.6473], ["O", 0.4704, 0.011, 0.9642], ["O", 0.6336, 0.0561, 0.8756], ["Al", 0.6517, 0.987, 0.6226], ["O", 0.5795, 0.2537, 0.6315], ["O", 0.6698, 0.6984, 0.9179], ["Nb", 0.576, 0.8271, 0.7065], ["O", 0.0342, 0.1772, 0.8891], ["Nb", 0.3451, 0.6519, 0.8895], ["Nb", 0.515, 0.201, 0.9394], ["Nb", 0.71, 0.2484, 0.8775], ["O", 0.4112, 0.0263, 0.6573], ["O", 0.6809, 0.3158, 0.9623], ["O", 0.715, 0.2845, 0.683], ["O", 0.1135, 0.2921, 0.6079]]}, "definitions": "The barrier for holes is the channel's valence edge less the insulator's, and that for electrons is the insulator's conduction edge less the channel's. By our own rule, the glass's valence edge passes over one filled level for every 20 anions, which in oxides usually puts it 0.2 to 0.7 eV under the highest, and with nitrogen can put it further. Its conduction edge passes over up to as many empty levels that are spread over fewer than ten atoms.", "run_times": ["r²SCAN and HSE06 on the channel's crystal (4 atoms): 11 s on 16 vCPUs (Intel Xeon).", "melt, quench and vibrations of the glass with PET-MAD, 6 runs (110 atoms): 2,192 to 2,591 s each on 4 vCPUs (AMD EPYC).", "r²SCAN relaxation of the glass in the DFT code, 6 runs (110 atoms): 240 to 604 s each on 16 vCPUs (AMD EPYC, Intel Xeon).", "levels of the glass in the DFT code, once with HSE06 and twice with dielectric-dependent PBE0, 6 runs (110 atoms): 267 to 481 s each on 16 vCPUs (AMD EPYC, Intel Xeon).", "melt and quench of the insulator on the channel with PET-MAD, 10 runs (293 atoms): 751 to 2,015 s each on 16 vCPUs (AMD EPYC, Intel Xeon).", "r²SCAN relaxation of the stack in the DFT code, 10 runs (383 atoms): 513 to 1,626 s each on 16 vCPUs (Intel Xeon)."]}